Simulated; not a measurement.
{"formula": "NbO2F", "space_group": "Ima2", "property": "Bader charges", "method": {"name": "r²SCAN, with Bader's analysis of the density", "program": "our DFT code", "known_error": "In our tests on over 100 crystals, our DFT code's and VASP's mean charges of an element differed by 0.01 e in the median, and by about 0.3 e at most, in perchlorates, where our DFT code's match a calculation with all the electrons."}, "notes": ["A Bader charge is not an oxidation state: in a salt it's usually smaller, and in an alloy it also counts how the atoms share the space.", "Our own script averages the atoms' charges, and gives any maximum of the density on a bond between two like atoms of a non-metal or metalloid to those atoms.", "The remaining notes are on the crystal's structure and ground state.", "The gap in r²SCAN is typically 20 to 30% too narrow, by our tests."], "values": {"mean_charges_e": {"Nb": 2.96, "O": -1.1, "F": -0.75}, "mean_basin_volumes_Å3": {"Nb": 9.2, "O": 16.3, "F": 15.2}}, "structure": {"cell": {"a": 5.625, "b": 5.569, "c": 7.643}, "sites": [["Nb", "4b", 0.25, 0.218, 0], ["O", "4a", 0, 0, 0.0402], ["O", "4b", 0.25, 0.1971, 0.7618], ["F", "4a", 0, 0, 0.4856]], "relaxed_in": "r²SCAN", "starting_structure": "a calculated one from the Alexandria database"}, "ground_state": {"method": "r²SCAN", "program": "our DFT code", "energy_above_hull_meV_per_atom": 37, "magnetic_order": "none"}, "notes_on_the_results": {"notes": ["The basins leave out 5% of the cell, where the density is under 0.001 electrons per bohr³.", "The remaining notes are on the crystal's structure and ground state.", "The crystal lies 37 meV per atom above another structure of this formula, one from our own calculations in space group P3_121."]}, "run_times": {"this_property": ["Our DFT code, r²SCAN single point with Bader charges (8 atoms, 300 k-points): 17 s on 4 vCPUs (AMD EPYC)."]}}